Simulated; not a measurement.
{"material": "amorphous SiO₂/largely crystalline HfO₂ with an oxide layer of 75% Ca and 25% Ra", "family": "dipole layers between amorphous silica and largely crystalline hafnia", "design": {"dopant": "Ca", "codopant": "Ra", "share": 25}, "added_cations_1e14_per_cm2": {"Ca": 5.44, "Ra": 1.81}, "method": "Learned potentials made this structure. NEP89 quenched the two films, and PET-MAD relaxed them, and then, with every mass set to 25 u, melted the middle of the stack at 5000 K, held it at 3200 K for 4.5 ps, cooled it to 1400 K in 9 ps and then to 100 K, and relaxed it. r²SCAN at 500 eV (PAW, Γ point, dipole correction) then relaxed it for up to 12 steps, towards 0.12 eV/Å. Atoms tagged 0 stayed where the potentials put them, and those tagged 2 moved as one body. The undoped stacks' and crystalline oxides' values were calculated beforehand in the DFT code, with the same PAW files. A threshold shift is the vacuum step of a blank, which is the same stack with a layer of HfO₂, less this stack's.", "check_against_measurements": "This method missed its check: for six elements, differences between mean shifts were 0.32 V off, where 0.25 was allowed and predicting no change gives 0.44. That supports a large change's direction, and not its size. The other quantities are unchecked. No measured shift was compared for Ca. No measured shift was compared for Ra.", "limits": "There is no silicon channel, gate metal or fixed charge, and the layer was put at the interface by hand. The potentials have no explicit long-range electrostatics. PET-MAD's energies favour large dipoles more than r²SCAN's do, so it probably exaggerates differences between layers. The slab's free faces can set its gap. The melt's height is fixed by an assumed volume for each oxide, which the added thickness mostly repeats.", "note": "This is one small glass. Its step scatters from glass to glass by 0.6 to 1.2 V, depending on the layer, so only the mean of many is a prediction. A state's shares are as the DFT code divides it among the atoms, and another division would give other shares.", "zero_of_the_shifts": "The blank only adds HfO₂ to HfO₂, which should shift nothing, yet its vacuum step lies 0.26 ± 0.05 V from that of the stack with no layer, for an unknown cause. So the zero of these shifts is unsure by about that much, and those from the blank were mostly more negative than the measured ones.", "threshold_shift_of_all_cells_V": {"mean": -1.107, "standard_error": 0.083, "cells": 127, "mean_from_the_stack_with_no_layer": -0.846}, "r2SCAN": {"vacuum_step_hafnia_less_silica_eV": -1.119, "slab_gap_eV": 3.411, "highest_filled_state_shares": {"Si": 0.02, "O": 0.94, "Hf": 0.04, "Ca": 0.01, "Ra": 0.0}, "lowest_empty_state_shares": {"Si": 0.0, "O": 0.41, "Hf": 0.59, "Ca": 0.0, "Ra": 0.0}, "threshold_shift_V": -1.185, "largest_force_left_eV_per_angstrom": 0.07, "dopants": {"Ca": {"effective_coordination_number": 5.11, "oxygen_bond_angstrom": 2.357, "share_of_its_oxygens_on_Si": 0.62, "share_of_its_oxygens_on_Hf": 0.5}, "Ra": {"effective_coordination_number": 6.52, "oxygen_bond_angstrom": 2.835, "share_of_its_oxygens_on_Si": 0.53, "share_of_its_oxygens_on_Hf": 0.6}}, "Si_O_Si_bridges": 40, "oxygens_on_one_Si": 15, "O_O_bonds": 0}, "structure_from_the_learned_potentials": {"cell_angstrom": [10.5, 10.5, 29.0], "elements": "Si O Si Si Si O O Si O O Si O O O O O Si O Si O O O O Si O Si Si O O O O Si O O O Si Si Si O O O Si Si Si Si O Si O O O O O O Si O O Si O O O O O O O O O Si O O Si O O Hf Hf O O O O Hf O Hf O O O O O O O Hf O O O O Hf Hf O O O Hf Hf O O Hf Hf O O O Hf O O O O O O O Hf Hf O Hf O O O O O O O O Hf O Hf O Hf Hf O O Hf O Hf O Hf O Hf Hf O O Ca Ca Ca O O Ra O O Ra Ca Ca O Ca O O", "tags": "0001010000011000011101010110001101000011101101101010110000110100111010112122212111221112112122221221222122112211222122111122111212112112212211111111111111111111", "positions_angstrom": [[4.517, 4.554, 6.216], [3.075, 4.313, 6.909], [4.161, 9.939, 6.233], [0.973, 7.248, 13.88], [8.043, 7.101, 6.298], [4.252, 0.472, 10.272], [4.951, 3.144, 5.559], [3.866, 0.668, 8.714], [1.1, 3.578, 8.576], [8.564, 9.489, 8.664], [5.426, 1.963, 6.576], [0.06, 0.178, 10.063], [8.07, 3.064, 12.73], [9.339, 2.092, 8.304], [1.422, 2.11, 6.468], [8.844, 5.83, 5.702], [1.598, 0.598, 7.049], [1.632, 8.058, 15.095], [4.481, 9.685, 11.216], [5.258, 10.122, 12.559], [9.036, 8.365, 6.36], [1.624, 3.296, 13.641], [6.899, 2.22, 7.142], [9.962, 3.012, 16.638], [2.257, 0.732, 8.528], [4.907, 6.865, 10.73], [9.077, 10.224, 10.069], [7.51, 6.721, 7.796], [4.508, 1.939, 7.93], [8.569, 0.456, 6.407], [0.782, 7.853, 10.682], [9.873, 7.681, 11.598], [5.689, 4.797, 7.323], [3.31, 6.826, 10.329], [2.621, 10.382, 6.014], [6.006, 6.187, 8.095], [9.541, 4.578, 6.418], [8.461, 1.982, 6.923], [5.35, 8.463, 10.596], [5.757, 6.029, 9.674], [8.819, 8.954, 11.196], [9.264, 9.726, 7.197], [0.749, 1.941, 13.884], [2.259, 7.554, 11.291], [1.624, 3.633, 7.023], [8.231, 0.867, 11.037], [8.987, 2.316, 11.693], [5.227, 0.574, 5.761], [0.167, 5.961, 14.275], [0.638, 4.596, 6.158], [10.312, 1.716, 12.543], [5.017, 7.252, 7.374], [9.2, 6.304, 11.695], [5.756, 6.643, 13.7], [9.304, 4.631, 8.051], [4.519, 5.859, 5.225], [5.155, 7.275, 5.748], [0.322, 10.137, 7.242], [10.491, 8.341, 13.02], [2.98, 9.079, 11.614], [6.736, 7.377, 5.364], [2.139, 6.894, 12.744], [4.384, 8.617, 5.326], [4.37, 9.854, 7.872], [10.39, 2.17, 15.24], [9.633, 3.263, 10.506], [2.868, 3.748, 14.556], [8.979, 3.137, 5.901], [5.002, 6.374, 12.24], [10.008, 3.449, 8.936], [4.855, 7.477, 14.745], [4.074, 2.79, 14.579], [3.76, 2.973, 22.255], [1.967, 7.332, 19.476], [9.003, 1.562, 21.77], [3.762, 1.6, 23.729], [2.013, 4.091, 21.953], [4.573, 10.121, 16.074], [0.261, 2.976, 22.25], [5.255, 1.694, 18.352], [5.782, 0.609, 19.872], [2.128, 5.918, 18.08], [5.508, 1.562, 21.769], [3.758, 6.86, 23.7], [9.021, 3.885, 18.987], [0.636, 5.376, 20.054], [7.775, 0.237, 19.653], [2.015, 9.347, 21.941], [5.632, 7.184, 19.444], [5.466, 9.376, 18.747], [7.26, 4.421, 23.774], [2.24, 1.155, 17.955], [3.757, 4.418, 23.775], [0.263, 8.231, 22.221], [5.508, 5.569, 23.339], [9.009, 4.088, 21.958], [10.357, 0.162, 19.441], [3.766, 9.657, 23.759], [9.013, 0.306, 23.347], [8.939, 9.091, 19.296], [5.508, 4.088, 21.963], [0.262, 4.421, 23.768], [7.263, 8.227, 22.225], [5.582, 3.848, 19.07], [0.26, 6.86, 23.693], [5.506, 6.816, 21.747], [3.677, 0.241, 20.028], [9.078, 5.595, 19.904], [5.518, 9.345, 21.944], [2.013, 6.82, 21.743], [2.304, 8.906, 18.182], [6.953, 7.716, 13.213], [7.258, 1.603, 23.731], [0.264, 9.658, 23.759], [0.262, 1.602, 23.72], [9.009, 1.927, 19.482], [3.764, 8.228, 22.223], [7.258, 6.861, 23.702], [7.729, 5.706, 17.084], [3.771, 7.838, 20.17], [6.159, 4.209, 17.193], [9.253, 1.804, 17.452], [9.004, 6.817, 21.744], [7.267, 9.658, 23.764], [6.986, 5.434, 19.602], [3.52, 3.292, 19.95], [0.182, 8.127, 20.093], [2.012, 5.569, 23.332], [9.238, 6.563, 18.211], [7.258, 2.974, 22.256], [0.551, 2.596, 20.045], [7.24, 9.557, 12.674], [9.01, 5.568, 23.334], [6.194, 7.046, 17.491], [7.402, 8.046, 20.155], [5.515, 0.306, 23.348], [2.016, 1.564, 21.768], [1.79, 4.092, 19.105], [9.013, 9.346, 21.942], [2.016, 0.306, 23.345], [0.81, 3.65, 17.313], [1.756, 0.807, 19.81], [3.832, 10.28, 17.864], [8.174, 6.817, 15.626], [8.668, 9.201, 17.425], [1.05, 10.348, 11.889], [4.405, 5.916, 16.56], [0.538, 5.858, 16.44], [9.007, 4.221, 16.12], [2.693, 5.045, 15.386], [0.288, 10.037, 16.391], [4.517, 5.539, 18.942], [6.266, 5.256, 14.295], [6.504, 2.376, 15.075], [6.834, 8.733, 16.091], [8.563, 5.381, 13.69], [7.042, 2.646, 20.146], [3.535, 9.292, 14.4], [7.652, 10.288, 14.319], [1.622, 0.595, 13.965]]}, "structure_after_r2SCAN": {"cell_angstrom": [10.5, 10.5, 29.0], "elements": "Si O Si Si Si O O Si O O Si O O O O O Si O Si O O O O Si O Si Si O O O O Si O O O Si Si Si O O O Si Si Si Si O Si O O O O O O Si O O Si O O O O O O O O O Si O O Si O O Hf Hf O O O O Hf O Hf O O O O O O O Hf O O O O Hf Hf O O O Hf Hf O O Hf Hf O O O Hf O O O O O O O Hf Hf O Hf O O O O O O O O Hf O Hf O Hf Hf O O Hf O Hf O Hf O Hf Hf O O Ca Ca Ca O O Ra O O Ra Ca Ca O Ca O O", "tags": "0001010000011000011101010110001101000011101101101010110000110100111010112122212111221112112122221221222122112211222122111122111212112112212211111111111111111111", "positions_angstrom": [[4.517, 4.554, 6.216], [3.075, 4.313, 6.909], [4.161, 9.939, 6.233], [1.073, 7.252, 13.811], [8.043, 7.101, 6.298], [4.292, 0.473, 10.255], [4.951, 3.144, 5.559], [3.866, 0.668, 8.714], [1.1, 3.578, 8.576], [8.564, 9.489, 8.664], [5.426, 1.963, 6.576], [0.108, 0.165, 10.03], [8.164, 3.042, 12.746], [9.339, 2.092, 8.304], [1.422, 2.11, 6.468], [8.844, 5.83, 5.702], [1.598, 0.598, 7.049], [1.762, 8.062, 15.006], [4.526, 9.672, 11.183], [5.305, 10.084, 12.526], [9.036, 8.365, 6.36], [1.797, 3.331, 13.504], [6.899, 2.22, 7.142], [10.17, 3.072, 16.555], [2.257, 0.732, 8.528], [4.94, 6.871, 10.7], [9.127, 10.216, 10.059], [7.51, 6.721, 7.796], [4.508, 1.939, 7.93], [8.569, 0.456, 6.407], [0.83, 7.841, 10.594], [9.944, 7.664, 11.541], [5.689, 4.797, 7.323], [3.358, 6.808, 10.247], [2.621, 10.382, 6.014], [6.006, 6.187, 8.095], [9.541, 4.578, 6.418], [8.461, 1.982, 6.923], [5.375, 8.464, 10.51], [5.799, 6.005, 9.671], [8.891, 8.946, 11.169], [9.264, 9.726, 7.197], [0.911, 1.995, 13.787], [2.305, 7.537, 11.206], [1.624, 3.633, 7.023], [8.299, 0.862, 11.027], [9.062, 2.308, 11.692], [5.227, 0.574, 5.761], [0.273, 5.972, 14.244], [0.638, 4.596, 6.158], [10.42, 1.733, 12.489], [5.017, 7.252, 7.374], [9.282, 6.28, 11.628], [5.868, 6.646, 13.641], [9.304, 4.631, 8.051], [4.519, 5.859, 5.225], [5.155, 7.275, 5.748], [0.322, 10.137, 7.242], [10.579, 8.326, 12.949], [3.025, 9.056, 11.546], [6.736, 7.377, 5.364], [2.191, 6.863, 12.647], [4.384, 8.617, 5.326], [4.37, 9.854, 7.872], [10.593, 2.247, 15.161], [9.658, 3.272, 10.497], [3.073, 3.754, 14.403], [8.979, 3.137, 5.901], [5.028, 6.41, 12.213], [10.008, 3.449, 8.936], [4.983, 7.457, 14.714], [4.251, 2.766, 14.386], [4.092, 3.038, 22.193], [2.298, 7.352, 19.416], [9.336, 1.627, 21.708], [4.094, 1.665, 23.668], [2.345, 4.156, 21.891], [4.82, 10.139, 16.003], [0.594, 3.041, 22.188], [5.582, 1.75, 18.271], [6.1, 0.688, 19.802], [2.458, 5.955, 17.972], [5.841, 1.627, 21.707], [4.09, 6.925, 23.638], [9.363, 3.939, 19.019], [0.982, 5.456, 19.958], [8.095, 0.301, 19.62], [2.348, 9.412, 21.879], [5.94, 7.253, 19.391], [5.808, 9.45, 18.675], [7.593, 4.486, 23.712], [2.581, 1.223, 17.894], [4.089, 4.483, 23.713], [0.596, 8.296, 22.159], [5.841, 5.634, 23.277], [9.341, 4.153, 21.896], [10.699, 0.23, 19.381], [4.099, 9.722, 23.697], [9.346, 0.371, 23.285], [9.268, 9.181, 19.247], [5.841, 4.153, 21.901], [0.595, 4.486, 23.706], [7.596, 8.292, 22.164], [5.87, 3.91, 19.022], [0.592, 6.925, 23.631], [5.838, 6.88, 21.685], [4.01, 0.293, 19.972], [9.397, 5.692, 19.816], [5.85, 9.41, 21.882], [2.345, 6.885, 21.681], [2.629, 8.93, 18.121], [7.034, 7.719, 13.102], [7.59, 1.668, 23.669], [0.597, 9.723, 23.697], [0.595, 1.667, 23.658], [9.333, 1.988, 19.433], [4.097, 8.293, 22.161], [7.59, 6.926, 23.64], [7.934, 5.763, 17.01], [4.089, 7.918, 20.114], [6.358, 4.297, 17.142], [9.494, 1.868, 17.405], [9.337, 6.882, 21.682], [7.6, 9.722, 23.703], [7.305, 5.502, 19.487], [3.803, 3.318, 19.862], [0.501, 8.153, 20.018], [2.344, 5.634, 23.27], [9.545, 6.533, 18.061], [7.59, 3.039, 22.194], [0.885, 2.665, 19.987], [7.306, 9.567, 12.624], [9.342, 5.633, 23.272], [6.399, 7.108, 17.436], [7.752, 8.079, 20.086], [5.848, 0.371, 23.286], [2.349, 1.629, 21.706], [2.072, 4.133, 18.992], [9.345, 9.41, 21.88], [2.348, 0.371, 23.283], [1.022, 3.706, 17.229], [2.1, 0.889, 19.748], [4.142, 10.311, 17.808], [8.272, 6.849, 15.516], [8.981, 9.236, 17.388], [1.099, 10.323, 11.872], [4.584, 5.946, 16.53], [0.798, 5.922, 16.38], [9.165, 4.248, 16.08], [2.918, 5.032, 15.272], [0.641, 10.192, 16.377], [4.802, 5.602, 18.97], [6.4, 5.249, 14.175], [6.685, 2.415, 15.113], [7.097, 8.813, 16.098], [8.675, 5.352, 13.626], [7.349, 2.712, 20.078], [3.707, 9.273, 14.376], [7.748, 10.281, 14.254], [1.76, 0.632, 13.868]]}, "run_times": ["melt and quench of 2 cells with the learned potential PET-MAD, 64 runs (160 atoms): 3,443 to 6,582 s each on 4 vCPUs (AMD EPYC, Intel Xeon).", "r²SCAN relaxation, 127 runs (160 atoms): 231 to 2,718 s each on 16 vCPUs (AMD EPYC, Intel Xeon).", "HSE06 single point, 4 runs (160 atoms): 812 to 946 s each on 16 vCPUs (Intel Xeon)."]}